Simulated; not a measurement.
{"formula": "Ca2RhGa2", "space_group": "C2/m", "property": "plasma frequency and Fermi velocity", "method": {"name": "r²SCAN", "program": "The DFT code and BoltzTraP2 26.3.1", "known_error": "In our tests on 28 metals, its plasma frequencies missed the measured ones by 13% in the median and were mostly too high, most of all in the magnets Fe and FeSn, at 1.7 and 2.6 times the measured."}, "notes": ["BoltzTraP2 interpolated the bands from 1986 irreducible k-points. The sums over the Fermi surface are at 300 K, without spin–orbit coupling. The plasma frequency is Drude's, unscreened. All electrons are taken to have one mean free path λ, which isn't calculated. Correlations that make electrons heavier are left out."], "structure": {"cell": {"a": 10.612, "b": 4.438, "c": 10.757, "beta": 118.86}, "sites": [["Ca", "4i", 0.0008, 0, 0.3326], ["Ca", "4i", 0.1949, 0, 0.1129], ["Rh", "4i", 0.2796, 0, 0.6319], ["Ga", "4i", 0.3429, 0, 0.4361], ["Ga", "4i", 0.4939, 0, 0.8764]], "relaxed_in": "r²SCAN", "starting_structure": "a calculated one from the Alexandria database"}, "values": {"plasma_frequency_eV": 3.01, "rms_fermi_velocity_1e5_m_per_s": 4.29, "resistivity_times_mean_free_path_1e-16_ohm_m2": 24.9, "lowest_plasma_frequency_eV": 1.89, "highest_plasma_frequency_eV": 3.96, "resistivity_times_mean_free_path_along_best_axis_1e-16_ohm_m2": 15.2, "resistivity_times_mean_free_path_along_worst_axis_1e-16_ohm_m2": 54.7}, "ground_state": {"method": "r²SCAN", "program": "dft", "energy_above_hull_meV_per_atom": 28, "magnetic_order": "none"}, "notes_on_the_results": {"notes": ["The plasma frequency is 3.96 eV along b, 2.81 at 15° from the normal to the ab plane and 1.89 at 15° from a, with a root mean square of 3.01. On their own k-mesh, these sums have 0.42 states per eV and atom at the Fermi level.", "The resistivity times λ is 15.2 × 10⁻¹⁶ Ω m² along b, 27.5 at 13° from the normal to the ab plane and 54.7 at 13° from a, with a harmonic mean of 24.9."]}, "run_times": {"this_property": ["r²SCAN single point with band energies, 8 runs (10 atoms, 240 k-points): from 17 s (bands at 128 k-points) to 37 s (bands at 993 k-points) on 16 vCPUs (AMD EPYC), summing to 3.6 min.", "BoltzTraP2, band interpolation and Boltzmann transport, 4 runs (10 atoms, 7 bands): from 3 s (128 irreducible k-points) to 18 s (1,986 irreducible k-points) on 4 vCPUs (AMD EPYC), summing to 28 s.", "Together these used 60 vCPU-minutes."]}}